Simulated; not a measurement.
{"formula": "Sr2RuH6", "space_group": "Fm-3m", "property": "electronic permittivity and Born charges", "method": {"name": "HSE06 perturbation theory, with the ions held, on the structure from r²SCAN", "program": "dft", "known_error": "In our tests of HSE06 on 19 crystals without moments, the electronic permittivity was typically 2% from the measured one, and at worst 35% too low."}, "notes": ["The indices and the reflectance, at normal incidence, hold well below the gap and above the vibrations, and the polarisability is by Clausius and Mossotti's relation.", "Tensors have x along a and y in the plane of a and b, and a Born tensor is that of the atom at its site's listed position, with a row for each direction of the field.", "The structure's stability wasn't tested in HSE06.", "The remaining notes are on the crystal's structure and ground state.", "The gap in r²SCAN is typically 20 to 30% too narrow, by our tests."], "structure": {"cell": {"a": 7.591}, "sites": [["Sr", "8c", 0.25, 0.25, 0.25], ["Ru", "4a", 0, 0, 0], ["H", "24e", 0.2261, 0, 0]], "relaxed_in": "r²SCAN", "starting_structure": "a measured one from the Crystallography Open Database"}, "values": {"electronic_permittivity": 3.89, "refractive_index": 1.97, "principal_refractive_indices": [1.972, 1.972, 1.972], "birefringence": 0.0, "reflectance_below_the_gap": 0.107, "electronic_polarisability_Å3_per_formula_unit": 12.8, "electronic_permittivity_tensor": [[3.89, 0, 0], [0, 3.89, 0], [0, 0, 3.89]], "born_charges_e": [{"site": "Sr", "mean": 2.25}, {"site": "Ru", "mean": -2.11}, {"site": "H", "mean": -0.4, "tensor": [[-0.95, 0, 0], [0, -0.12, 0], [0, 0, -0.12]]}]}, "ground_state": {"method": "r²SCAN", "program": "dft", "energy_above_hull_meV_per_atom": 0, "magnetic_order": "none"}, "run_times": {"this_property": ["HSE06 single point (9 atoms, 4×4×4 k-mesh): 7 s on 16 vCPUs (AMD EPYC).", "HSE06 DFPT permittivity and Born charges with their ground state (9 atoms, 4×4×4 k-mesh, further k-points of its own for the field's response): 21 s on 16 vCPUs (AMD EPYC).", "Together these used 7.5 vCPU-minutes."]}}